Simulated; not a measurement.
{"step": "CH3CH2I* → C2H5* + I*", "covered_by": "CH2CHCH2*, 3 in the cell, or 2.9 a nm²", "face": "Ru(0001)", "about": "Part of a network of reactions for the thermal atomic layer deposition of Ru on itself. The slab was cut from the crystal at rev-vdW-DF2's lattice (a = 2.711, c = 4.276 Å), and is 6.4 Å thick, with its lowest 50% of atoms held. In rev-vdW-DF2's tests of this slab with Cl, CO and an adatom, a finer k-mesh than the energies' moved an energy of adsorption by up to 0.01 eV (0.5%), a wider cell (where the site was the same) by 0.01 eV (0.6%), and more held layers by 0.07 eV (3.3%), where the percentages are of those energies' mean size.", "method": "Plane-wave PAW DFT in our DFT code. rev-vdW-DF2 made the structures and vibrations, from starts that learned potentials proposed, and r²SCAN+rVV10, optB88-vdW and RPBE are single points on those structures. optB88-vdW is close kin to rev-vdW-DF2, so their agreement shows little. RPBE has no dispersion, so it binds large fragments too weakly, to the slab and to each other. A star marks what is adsorbed. Energies are electronic, with no zero-point energy unless they say so. PET-MAD ran with D3 dispersion. The slab is Ru64, with its lowest 32 atoms held, in a cell of 1.02 nm² by 25 Å, with a dipole correction. Its k-mesh is 2×2 shifted for structures and 3×3 shifted for energies, which are extrapolated from a Gaussian smearing of 0.2 eV. Each energy had a search for lower electronic states. rev-vdW-DF2's also tested for a magnet, and the other methods have spin only where it found one. In a bond or a structure the slab's atoms are marked (s) and the layer's (l), and z is from the slab's highest atom under the layer alone. Atoms count as bonded within 1.22 times the sum of their covalent radii plus 0.1 Å, and hollows of different stacking aren't told apart. Wavenumbers are with the slab held still, so by the reduced mass the stretch of a bond to one of its atoms is too low, by up to about half where that atom is much the lighter. The layer is held still too, so the stretch of a heavy atom's bond to one of its light atoms can be several times too low. The layer's copies are spectators, and whatever the equation names is added to them. Every structure has that same count, which stay whole on the slab but are arranged anew, and its energy is taken against the layer alone, as its own search arranged it, which needn't be the lowest way. What is added can squeeze the spectators into the rest of a small cell, which can cost more than on a wide face at this coverage. Only a metal atom that is added, bare or in a complex, may bond to spectators, and not if one of its ligands is their like. Any other bond to one counts as another species, and so as another step. Whether such a layer would form, or last at a process's temperature, isn't tested here. Each reactant and product is at its lowest found, in a cell of its own with the whole layer.", "the_layer_alone_in_rev-vdW-DF2": {"copies_by_their_bonds": {"C to 1 Ru (×3)": 2, "C to 1 Ru; C to 2 Ru (×2)": 1}}, "search": "The learned potential PET-MAD began 18 scans and 40 guesses with the bonds half made, tried tops in 112 further arrangements of the spectators, and refined the lowest. DFT tried 3 of its lowest paths, and a lower one may exist. Moves between sites, of the spectators too, are taken to be faster than the step.", "known_errors": ["Against 15 barriers of small molecules on Ru, Rh, Ir and NiAl, derived from measurements (three are those of functionals that match molecular beams, one of them RPBE), the mean absolute error was 0.41 eV (46% of the mean size) in rev-vdW-DF2, 0.50 (55%) in r²SCAN+rVV10, 0.35 (39%) in optB88-vdW and 0.16 (18%) in RPBE. On average rev-vdW-DF2 put the 7 from the gas 0.56 eV (77%) too low, the 5 splittings on the surface 0.29 eV (31%) too low and the 3 recombinations 0.28 eV (22%) too high. In rev-vdW-DF2, 29 differences between them of over 0.2 eV (0.87 on average) were 58% off, and 86% had the right sign. So rev-vdW-DF2 missed our pass mark (0.2 eV and 25%, with differences under 50% off and 85% right in sign). RPBE met it. Trends between faces are barely tested. No measured case had a halogen, a precursor or a large ligand, or was on Mo or a silicide.", "That check is of clean faces. Among spectators only two values were checked, water's binding among O on Ru and CO's barrier to burning among O on Rh (with 0.44 of a layer, against the measured 0.5), and the mean absolute error was 0.18 eV (20% of the mean size) in rev-vdW-DF2, 0.33 (37%) in r²SCAN+rVV10, 0.18 (21%) in optB88-vdW and 0.27 (30%) in RPBE. These are too few for a pass.", "A lower arrangement may exist. A fragment that is no step's reactant has seldom had such a start.", "Of 161 random states and tops on covered faces, a search twice as long from another seed found one lower by over 0.1 eV for 29 (18%), by 1.12 eV at most, and only a higher one for 25. It found one for 1 of the 2 that had none.", "In 14 random cases with no spin in the narrower cells, VASP's r²SCAN+rVV10 gave the saddles' heights over their two ends within 0.008 eV of this program's on average (1.0% of their mean size), and 0.04 eV at worst."], "outcome": "The top is a saddle that was converged on DFT's forces, with a negative curvature along its mode. DFT relaxations from its two sides gave the structures before and after it. Those could stop at 0.05 eV/Å, so either may be a shelf and no true minimum.", "top_above_the_reactants_eV": {"covered": {"rev-vdW-DF2": 0.22, "r²SCAN+rVV10": 0.08, "optB88-vdW": 0.23, "RPBE": 0.32, "range": "0.24 eV, 113% of their mean size (0.15 eV without RPBE)"}, "clean": {"rev-vdW-DF2": 0.1, "r²SCAN+rVV10": 0.13, "optB88-vdW": 0.11, "RPBE": 0.16}}, "top_above_the_free_molecule_eV": {"covered": {"rev-vdW-DF2": -0.93, "r²SCAN+rVV10": -1.25, "optB88-vdW": -0.96, "RPBE": 0.44, "range": "1.69 eV, 189% of their mean size (0.32 eV without RPBE)", "signs": "differ, but only by RPBE's"}, "clean": {"rev-vdW-DF2": -1.33, "r²SCAN+rVV10": -1.51, "optB88-vdW": -1.28, "RPBE": -0.28}}, "top_above_the_products_eV": {"covered": {"rev-vdW-DF2": 1.83, "r²SCAN+rVV10": 1.97, "optB88-vdW": 1.73, "RPBE": 1.43, "range": "0.54 eV, 31% of their mean size (0.24 eV without RPBE)"}, "clean": {"rev-vdW-DF2": 1.74, "r²SCAN+rVV10": 1.97, "optB88-vdW": 1.63, "RPBE": 1.49}}, "reaction_energy_eV": {"covered": {"rev-vdW-DF2": -1.61, "r²SCAN+rVV10": -1.89, "optB88-vdW": -1.5, "RPBE": -1.11, "range": "0.78 eV, 51% of their mean size (0.39 eV without RPBE)", "signs": "agree"}, "clean": {"rev-vdW-DF2": -1.63, "r²SCAN+rVV10": -1.84, "optB88-vdW": -1.51, "RPBE": -1.32}}, "rise_of_the_top_from_the_clean_face_eV": {"rev-vdW-DF2": 0.39, "r²SCAN+rVV10": 0.26, "optB88-vdW": 0.33, "RPBE": 0.72, "range": "0.46 eV, 108% of their mean size (0.13 eV without RPBE)", "signs": "agree"}, "rates": {"about": "By transition-state theory, at kT/h over the highest in free energy of the top and the two sides, with no tunnelling, diffusion or count of equivalent paths. Where two fragments meet, a constant is per site, and is to be multiplied by both coverages. The adsorbate's atoms vibrate harmonically on a rigid slab, with imaginary modes and those under 50 cm⁻¹ raised to that, which understates the entropy of what is loosely bound. They leave out the layer's own vibrations and the entropy of its arrangements.", "°C": [200, 300, 400], "forward": {"rev-vdW-DF2_zero_point_change_to_the_top_eV": -0.06, "rev-vdW-DF2_prefactor_over_the_top_at_300_°C_per_s": "8.5e+12", "log10_rate_constant_per_s": {"rev-vdW-DF2": [11.1, 11.5, 11.7], "r²SCAN+rVV10": [12.6, 12.7, 12.8], "optB88-vdW": [11.0, 11.4, 11.7], "RPBE": [10.0, 10.6, 11.0], "range": [2.6, 2.1, 1.8], "range_without_RPBE": [1.6, 1.3, 1.1]}}, "backward": {"rev-vdW-DF2_zero_point_change_to_the_top_eV": -0.03, "rev-vdW-DF2_prefactor_over_the_top_at_300_°C_per_s": "6.0e+13", "log10_rate_constant_per_s": {"rev-vdW-DF2": [-5.5, -2.1, 0.3], "r²SCAN+rVV10": [-7.0, -3.3, -0.7], "optB88-vdW": [-4.5, -1.2, 1.1], "RPBE": [-1.3, 1.4, 3.3], "range": [5.7, 4.7, 4.0], "range_without_RPBE": [2.5, 2.1, 1.8]}}, "from_the_gas": {"about": "Of an ideal gas that is trapped at every collision, and then either leaves or takes this step, on 15 sites a nm². It assumes a free way to where the path begins, which may be a ready hole in the layer, so the real chance may be orders of magnitude lower.", "collisions_per_site_and_s_at_10_Pa": [6500.0, 5900.0, 5400.0], "log10_chance_per_collision_if_the_way_in_is_free": {"rev-vdW-DF2": [0.0, 0.0, 0.0], "r²SCAN+rVV10": [0.0, 0.0, 0.0], "optB88-vdW": [0.0, 0.0, 0.0], "RPBE": [-7.8, -6.9, -6.2], "range": [7.8, 6.9, 6.2], "range_without_RPBE": [0.0, 0.0, 0.0]}}}, "in_rev-vdW-DF2": {"apart": {"CH3CH2I*": "I to 3 Ru", "C2H5*": "C to 2 Ru; H to 1 Ru", "I*": "I to 3 Ru"}, "along_the_path": {"before": {"eV_against_the_top_on_the_structures_mesh": -0.24, "parting_C5–I8_Å": 2.33, "bonded": "I to 3 Ru"}, "top": {"eV_against_the_top_on_the_structures_mesh": 0.0, "parting_C5–I8_Å": 2.76, "bonded": "I to 3 Ru"}, "after": {"eV_against_the_top_on_the_structures_mesh": -1.13, "parting_C5–I8_Å": 3.36, "bonded": "C to 1 Ru; I to 3 Ru"}}, "at_the_top": {"bonds_to_the_slab_Å": {"I8–Ru(s)": [2.76, 2.78, 2.79]}, "own_bonds_Å": {"C1–H2": 1.11, "C1–H3": 1.1, "C1–H4": 1.1, "C1–C5": 1.49, "C5–H6": 1.1, "C5–H7": 1.09}, "bader_charge_e": -0.18, "bader_charges_e": {"C1": 0.02, "H2": 0.01, "H3": 0.01, "H4": 0.01, "C5": -0.15, "H6": 0.02, "H7": 0.02, "I8": -0.12}, "work_function_eV": {"the_layer_alone": 3.92, "with_it": 3.76}, "moment_of_the_cell_μB": 0.27, "wavenumbers_cm-1": "109i 45 59 69 92 105 119 132 261 585 678 812 936 1042 1164 1338 1387 1415 1420 2838 2925 2946 2995 3108", "to_the_nearest_spectators_Å": ["I8–H(l) 3.23", "I8–H(l) 3.27", "I8–H(l) 3.30"], "structure_Å": "C1 0.00 0.00 4.28; H2 0.98 -0.53 4.26; H3 -0.53 -0.39 5.16; H4 0.23 1.06 4.44; C5 -0.79 -0.20 3.04; H6 -0.52 0.37 2.14; H7 -1.30 -1.15 2.87; I8 -3.14 1.00 2.23; Ru(s) -3.14 -0.58 -0.05; Ru(s) -4.50 1.76 -0.08; Ru(s) -1.79 1.76 -0.06; H(l) -4.90 3.69 2.55; H(l) -6.34 1.55 2.63; H(l) -1.50 3.86 2.49"}}, "notes": ["In RPBE the reactant lies above the free molecule at this structure, so barriers and rates from that state mean little there."], "doubts": ["The barrier to getting through the layer from the gas has no estimate here, and may be what limits this step.", "Some of these results are doubtful; see the notes after them."], "notes_on_the_results": {"doubts": ["The top had the program's warning on its electronic state: unconfirmed state."]}, "run_times": ["a search for a fragment's layers with the learned potential PET-MAD (136 atoms): 3,846 s on 16 vCPUs (AMD EPYC).", "anneals by molecular dynamics, and relaxations with a learned potential, and not DFT (88 atoms): 125 s on one shared H100.", "relaxations with a learned potential, and not DFT (88 atoms): 2 s on one shared H100.", "rev-vdW-DF2 relaxation of a slab in our DFT code, 4 runs (88 atoms): 64 to 194 s each on 16 vCPUs (AMD EPYC).", "rev-vdW-DF2 single point on a slab in our DFT code, with a search for lower electronic states, 3 runs (88 to 96 atoms): 24 to 757 s each on 16 vCPUs (AMD EPYC).", "a search for a fragment's poses with the learned potential PET-MAD (72 atoms): 176 s on 16 vCPUs (AMD EPYC).", "a search for a step's saddles with the learned potential PET-MAD, 2 runs (72 to 96 atoms): 1,967 to 2,937 s each on 16 vCPUs (AMD EPYC, Intel Xeon).", "a search for a fragment's poses among spectators with the learned potential PET-MAD (96 atoms): 293 s on 16 vCPUs (AMD EPYC).", "rev-vdW-DF2 search for a saddle and its ends in our DFT code, with the learned potential PET-MAD choosing the steps (96 atoms): 1,964 s on 16 vCPUs (AMD EPYC).", "r²SCAN+rVV10 single point on a slab in our DFT code, with a search for lower electronic states, 2 runs (88 to 96 atoms): 158 to 2,139 s each on 16 vCPUs (AMD EPYC, Intel Xeon).", "optB88-vdW single point on a slab in our DFT code, with a search for lower electronic states, 2 runs (88 to 96 atoms): 54 to 598 s each on 16 vCPUs (AMD EPYC, Intel Xeon).", "RPBE single point on a slab in our DFT code, with a search for lower electronic states, 2 runs (88 to 96 atoms): 42 to 586 s each on 16 vCPUs (AMD EPYC, Intel Xeon).", "rev-vdW-DF2 force constants of an adsorbate by finite differences in our DFT code, 2 runs (96 atoms): 334 to 1,198 s each on 16 vCPUs (AMD EPYC, Intel Xeon)."]}